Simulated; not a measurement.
{"formula": "C12H28B10Si2", "space_group": "C2/m", "property": "effective masses", "method": {"name": "r²SCAN+rVV10 without spin–orbit coupling or phonons, as the bare bands' conductivity masses, averaged over each edge's carriers at 300 K", "program": "The DFT code and BoltzTraP2 26.3.1"}, "notes": ["A carrier's mass is the harmonic mean over directions.", "The distance to the next band is the least at one k-point, among the states within 0.1 eV of the edge.", "The remaining notes are on the crystal's structure and ground state.", "In a crystal of molecules, the gap in r²SCAN+rVV10 was typically 35 to 45% narrower than by G₀W₀ in our tests."], "structure": {"cell": {"a": 21.671, "b": 7.438, "c": 6.706, "beta": 107.86}, "sites": [["Si", "4i", 0.2075, 0, 0.2692], ["B", "4i", 0.457, 0, 0.2432], ["B", "8j", 0.0301, 0.3802, 0.3371], ["B", "8j", 0.0381, 0.3063, 0.5965], ["C", "4i", 0.1784, 0, 0.5034], ["C", "4i", 0.297, 0, 0.3541], ["C", "4i", 0.3557, 0, 0.3991], ["C", "4i", 0.4247, 0, 0.4481], ["C", "8j", 0.1784, 0.205, 0.1081], ["H", "4i", 0.1253, 0, 0.4504], ["H", "4i", 0.4219, 0, 0.0695], ["H", "8j", 0.0565, 0.3007, 0.2341], ["H", "8j", 0.0697, 0.1781, 0.6646], ["H", "8j", 0.1254, 0.2023, 0.0514], ["H", "8j", 0.1927, 0.3287, 0.1983], ["H", "8j", 0.1954, 0.2112, 0.9711], ["H", "8j", 0.1941, 0.1196, 0.6]], "relaxed_in": "r²SCAN+rVV10", "starting_structure": "a measured one from the Crystallography Open Database"}, "values": {"electron_mass_mₑ": 4.1, "electron_masses_by_direction_mₑ": {"at 3° from the normal to the bc plane": 3.4, "at 3° from c": 4.4, "along b": 5.0}, "electron_density_of_states_mass_mₑ": 5.7, "effective_density_of_conduction_states_at_300_K_per_cm3": 3.4e+20, "conduction_bottom_at": "Γ", "distance_to_the_next_conduction_band_eV": 0.01, "hole_mass_mₑ": 4.0, "hole_masses_by_direction_mₑ": {"normal to the bc plane": 2.1, "along b": 6.3, "along c": 8.7}, "hole_density_of_states_mass_mₑ": 5.1, "effective_density_of_valence_states_at_300_K_per_cm3": 2.9e+20, "valence_top_at": "Γ", "distance_to_the_next_valence_band_eV": 0.0}, "ground_state": {"method": "r²SCAN+rVV10", "program": "dft", "energy_above_hull_meV_per_atom": 144, "magnetic_order": "none"}, "notes_on_the_results": {"on_the_method": {"known_error": "We have no test on crystals of molecules or on bands as narrow as its electrons' and holes', whose masses depend strongly on the functional, and whose real carriers often hop as small polarons."}}, "run_times": {"this_property": ["r²SCAN+rVV10 single point with band energies, 6 runs (52 atoms, 24 k-points): from 11 s (bands at 32 k-points) to 42 s (bands at 320 k-points) on 16 vCPUs (AMD EPYC), summing to 2.5 min.", "BoltzTraP2, band interpolation and Boltzmann transport (52 atoms, 6 bands, 606 irreducible k-points): 14 s on 4 vCPUs (AMD EPYC).", "Together these used 41 vCPU-minutes."]}}